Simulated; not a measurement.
{"material": "amorphous Hf₀.₇Ga₀.₃O₁.₈₅ on SiGe₃", "family": "amorphous insulators on silicon, germanium and other cubic channels", "design": {"channel": "SiGe3", "host": "Hf", "guest": "Ga", "share": 0.3, "nitrogen": 0}, "what": "one periodic stack of amorphous Hf₀.₇Ga₀.₃O₁.₈₅ and SiGe₃(001), with two interfaces", "formula": "Ga14Hf32Ge64O101Si24", "method": "A stack is periodic, with two abrupt interfaces on SiGe₃(001), and has no native oxide, interlayer, hydrogen or fixed charge. The insulator has just enough extra anions to take the electrons of the faces' cut bonds. The channel is an unstrained, ordered cell of eight atoms, and not a random alloy. The insulator was melted and quenched between the faces by the learned potential PET-MAD, with every mass set to 25 u, under restraints that keep the channel whole, its back bonds free of anions, the anions apart and the film unpolarised. Then r²SCAN relaxed it for up to about eight steps at one k-point, with the channel's inner planes held, and lined up the two sides by the potentials at their atoms. The insulator's edges are medians over 6 cells of the glass alone, which PET-MAD quenched and r²SCAN relaxed. They are from PBE0 with 1/ε∞ of exact exchange, in one snapshot of PET-MAD's zero-point and 300 K vibrations. The channel's edges are HSE06's at r²SCAN's lattice, with the valence edge raised as spin–orbit coupling raises r²SCAN's. The code is our DFT code, but for the channel's lattice and spin–orbit shift and the glass's ε∞, which are VASP's.", "check_against_measurements": {"summary": "This method failed its check, against internal photoemission from one group on 12 channels and photoemission from seven groups on silicon. Between channels, a change in the insulator's conduction edge over the channel's valence edge was 0.68 eV off (root mean square), where 0.5 was allowed and predicting no change gives 0.70. A change of insulator was 0.69 eV off for electrons, against 0.64, and 0.87 for holes, against 0.92. Without silica, both were about twice as far off as predicting no change. Against internal photoemission, the conduction edges of insulators other than silica lay 0.5 eV too low on silicon, on average, and 0.5 eV too high on germanium. Barriers for holes were 0.7 eV too high on average, and Al₂O₃'s and HfO₂'s on silicon 0.9 to 2.3 eV too high. Nine of the alloy channels weren't compared, SiGe among them. The channel's gap, which the barrier for electrons subtracts, is unchecked, as are the density, the permittivity and the bonds.", "properties": {}}, "caveats": ["The potential feels no long-range field, and it sets where the ions near the interface end up, and so the interface's dipole. Melting eight pairs again in r²SCAN moved their mean barriers by up to 0.7 eV, and the standard errors leave that out.", "A stack has a gap if r²SCAN gives it over 0.3 eV at its one k-point. The others are averaged in, and the mean is unsound if they are the majority.", "By our own rule, a cell is partly crystallised if its cations' strongest Bragg peak is over half a perfect crystal's. Glassy ones have 0.15 to 0.4 of it, and some lie between.", "The hybrid's gaps of these glasses can miss those of real films by about 2 eV either way. Silica's is 9.9 eV against a measured 8.9 (Afanas'ev and Stesmans, 2000)."], "this_stack": {"electron_barrier_ev": 2.151, "hole_barrier_ev": 3.0, "r2scan_gap_at_one_k_point_ev": 1.237}, "mean_of_all_stacks": {"electron_barrier_ev": 1.971, "hole_barrier_ev": 3.18, "percent_with_a_gap": 90.0}, "partly_crystallised": false, "strongest_bragg_peak_of_the_cations": 0.318, "mean_atom_of_the_channel_faces": {"bonds_to_insulator_anions": 2.0, "bonds_to_insulator_cations": 0.062, "bonds_along_the_face": 0.0, "share_with_under_four_bonds": 0.0}, "largest_force_left_ev_angstrom": 0.604, "quench_ps": 13.8, "structure_from_learned_potential": {"lattice_angstrom": [[11.229, 0.0, 0.0], [0.0, 11.229, 0.0], [0.0, 0.0, 33.166]], "sites_fractional": [["Ge", 0.984, 0.9709, 0.4285], ["Ge", 0.2705, 0.2634, 0.4156], ["Ge", 0.0263, 0.5202, 0.4261], ["Ge", 0.2299, 0.7441, 0.4222], ["Ge", 0.528, 0.0267, 0.4172], ["Ge", 0.7423, 0.2308, 0.4269], ["Ge", 0.4906, 0.4742, 0.4251], ["Ge", 0.7572, 0.7746, 0.4213], ["Ge", 0.382, 0.1275, 0.3752], ["Ge", 0.3797, 0.624, 0.384], ["Ge", 0.8805, 0.1195, 0.3842], ["Ge", 0.8726, 0.623, 0.3843], ["Si", 0.1307, 0.3856, 0.38], ["Si", 0.1213, 0.8806, 0.3801], ["Si", 0.6357, 0.3728, 0.3826], ["Si", 0.6354, 0.8868, 0.3762], ["Si", 0.2493, 0.999, 0.3389], ["Si", 0.2537, 0.5047, 0.3391], ["Si", 0.758, 0.0069, 0.3375], ["Si", 0.7512, 0.5, 0.3407], ["Ge", 0.0027, 0.2527, 0.3414], ["Ge", 0.9987, 0.7491, 0.3399], ["Ge", 0.5099, 0.2573, 0.3375], ["Ge", 0.5034, 0.7539, 0.3403], ["Ge", 0.1264, 0.1236, 0.2963], ["Ge", 0.3736, 0.3764, 0.2963], ["Ge", 0.1264, 0.6236, 0.2963], ["Ge", 0.3736, 0.8764, 0.2963], ["Ge", 0.6264, 0.1236, 0.2963], ["Ge", 0.8736, 0.3764, 0.2963], ["Ge", 0.6264, 0.6236, 0.2963], ["Ge", 0.8736, 0.8764, 0.2963], ["Ge", 0.0014, 0.9986, 0.253], ["Ge", 0.2486, 0.2514, 0.253], ["Ge", 0.0014, 0.4986, 0.253], ["Ge", 0.2486, 0.7514, 0.253], ["Ge", 0.5014, 0.9986, 0.253], ["Ge", 0.7486, 0.2514, 0.253], ["Ge", 0.5014, 0.4986, 0.253], ["Ge", 0.7486, 0.7514, 0.253], ["Ge", 0.3736, 0.1236, 0.2107], ["Ge", 0.3736, 0.6236, 0.2107], ["Ge", 0.8736, 0.1236, 0.2107], ["Ge", 0.8736, 0.6236, 0.2107], ["Si", 0.1264, 0.3764, 0.2107], ["Si", 0.1264, 0.8764, 0.2107], ["Si", 0.6264, 0.3764, 0.2107], ["Si", 0.6264, 0.8764, 0.2107], ["Si", 0.2486, 0.9986, 0.1693], ["Si", 0.2486, 0.4986, 0.1693], ["Si", 0.7486, 0.9986, 0.1693], ["Si", 0.7486, 0.4986, 0.1693], ["Ge", 0.0014, 0.2514, 0.1693], ["Ge", 0.0014, 0.7514, 0.1693], ["Ge", 0.5014, 0.2514, 0.1693], ["Ge", 0.5014, 0.7514, 0.1693], ["Ge", 0.1264, 0.1236, 0.127], ["Ge", 0.3736, 0.3764, 0.127], ["Ge", 0.1264, 0.6236, 0.127], ["Ge", 0.3736, 0.8764, 0.127], ["Ge", 0.6264, 0.1236, 0.127], ["Ge", 0.8736, 0.3764, 0.127], ["Ge", 0.6264, 0.6236, 0.127], ["Ge", 0.8736, 0.8764, 0.127], ["Ge", 0.0037, 0.9956, 0.0821], ["Ge", 0.2516, 0.251, 0.0812], ["Ge", 0.9982, 0.5072, 0.0834], ["Ge", 0.2474, 0.7502, 0.0845], ["Ge", 0.496, 0.0038, 0.0825], ["Ge", 0.7473, 0.2537, 0.0845], ["Ge", 0.5029, 0.4963, 0.0811], ["Ge", 0.7514, 0.7502, 0.081], ["Ge", 0.3715, 0.1234, 0.0346], ["Ge", 0.3649, 0.6202, 0.042], ["Ge", 0.8703, 0.1243, 0.0444], ["Ge", 0.8765, 0.6241, 0.0349], ["Si", 0.1279, 0.3874, 0.0439], ["Si", 0.1346, 0.874, 0.0395], ["Si", 0.6371, 0.3774, 0.0383], ["Si", 0.6254, 0.8815, 0.0426], ["Si", 0.2697, 0.9696, 0.9941], ["Si", 0.23, 0.5136, 0.9978], ["Si", 0.7326, 0.0198, 0.0031], ["Si", 0.7842, 0.4686, 0.9945], ["Ge", 0.9904, 0.2679, 0.0075], ["Ge", 0.0287, 0.7409, 0.9912], ["Ge", 0.5327, 0.2306, 0.9958], ["Ge", 0.4796, 0.7665, 0.0053], ["O", 0.387, 0.0071, 0.7948], ["Ga", 0.389, 0.109, 0.7472], ["Hf", 0.0666, 0.3898, 0.8411], ["O", 0.3762, 0.8745, 0.9846], ["Ga", 0.3484, 0.9181, 0.496], ["Hf", 0.1893, 0.5378, 0.9114], ["Hf", 0.7339, 0.79, 0.6279], ["O", 0.991, 0.4649, 0.4727], ["O", 0.5714, 0.8186, 0.8902], ["O", 0.9536, 0.4305, 0.7095], ["O", 0.8852, 0.3694, 0.9835], ["O", 0.2745, 0.7062, 0.9105], ["Hf", 0.5662, 0.276, 0.702], ["O", 0.4521, 0.8223, 0.5251], ["O", 0.2812, 0.0461, 0.5221], ["O", 0.3715, 0.3652, 0.4421], ["Ga", 0.1439, 0.1127, 0.493], ["Hf", 0.1888, 0.6564, 0.5132], ["Hf", 0.1029, 0.1902, 0.9129], ["O", 0.1337, 0.2248, 0.8478], ["O", 0.8476, 0.9705, 0.7457], ["Hf", 0.925, 0.812, 0.73], ["Hf", 0.3535, 0.8311, 0.8127], ["Hf", 0.0653, 0.7243, 0.5969], ["O", 0.3849, 0.2464, 0.7037], ["O", 0.9181, 0.1558, 0.9113], ["Ga", 0.8298, 0.3246, 0.7185], ["Ga", 0.6581, 0.9656, 0.566], ["Hf", 0.1049, 0.4646, 0.673], ["O", 0.8175, 0.9508, 0.9713], ["O", 0.4054, 0.7796, 0.7582], ["O", 0.2232, 0.1509, 0.4472], ["O", 0.0596, 0.5653, 0.8697], ["O", 0.8972, 0.0857, 0.6662], ["O", 0.7513, 0.1834, 0.7275], ["O", 0.6934, 0.948, 0.5145], ["Hf", 0.7218, 0.0617, 0.7813], ["O", 0.2878, 0.4532, 0.9569], ["O", 0.0731, 0.2415, 0.5144], ["O", 0.2051, 0.9873, 0.9509], ["O", 0.8056, 0.6592, 0.7295], ["O", 0.8669, 0.0677, 0.8245], ["Hf", 0.4647, 0.6946, 0.905], ["Hf", 0.8925, 0.9687, 0.9182], ["O", 0.104, 0.8849, 0.6254], ["O", 0.4288, 0.2875, 0.5304], ["O", 0.2245, 0.2341, 0.5857], ["O", 0.4235, 0.6808, 0.84], ["O", 0.9353, 0.7974, 0.7957], ["Hf", 0.4995, 0.8538, 0.7137], ["O", 0.6223, 0.1332, 0.4406], ["O", 0.3768, 0.9901, 0.7067], ["O", 0.0187, 0.8173, 0.9433], ["Hf", 0.2571, 0.2522, 0.6527], ["Hf", 0.3878, 0.5776, 0.6728], ["Ga", 0.9183, 0.5459, 0.7495], ["O", 0.5111, 0.457, 0.6937], ["O", 0.0453, 0.9951, 0.4759], ["O", 0.713, 0.3817, 0.6845], ["O", 0.1392, 0.4204, 0.789], ["O", 0.9186, 0.3622, 0.5537], ["O", 0.1418, 0.0162, 0.8056], ["O", 0.7337, 0.5295, 0.9546], ["O", 0.0801, 0.6121, 0.6401], ["Hf", 0.7729, 0.4354, 0.8223], ["Ga", 0.6848, 0.9013, 0.8657], ["Hf", 0.9344, 0.6837, 0.8465], ["O", 0.4029, 0.4204, 0.7897], ["Hf", 0.2267, 0.9283, 0.6689], ["O", 0.5437, 0.6818, 0.6984], ["O", 0.8455, 0.8425, 0.8742], ["O", 0.0581, 0.0057, 0.888], ["O", 0.205, 0.762, 0.7946], ["Ga", 0.4996, 0.0398, 0.6357], ["O", 0.1694, 0.32, 0.705], ["O", 0.3694, 0.9216, 0.6251], ["O", 0.4391, 0.2388, 0.8496], ["O", 0.256, 0.5461, 0.7203], ["O", 0.9251, 0.5434, 0.8056], ["O", 0.6056, 0.136, 0.667], ["O", 0.2516, 0.8006, 0.4738], ["Hf", 0.943, 0.985, 0.6212], ["O", 0.5003, 0.2837, 0.9468], ["O", 0.8998, 0.7969, 0.601], ["O", 0.7847, 0.5786, 0.8641], ["O", 0.7238, 0.3504, 0.8835], ["O", 0.2832, 0.4456, 0.6499], ["O", 0.7336, 0.0372, 0.8945], ["O", 0.834, 0.8559, 0.6773], ["Hf", 0.3914, 0.3121, 0.9019], ["O", 0.0375, 0.6532, 0.7332], ["Ga", 0.5305, 0.2959, 0.8066], ["O", 0.6903, 0.2235, 0.8158], ["O", 0.1854, 0.0943, 0.6629], ["O", 0.0437, 0.6472, 0.5433], ["Hf", 0.7938, 0.1923, 0.868], ["O", 0.6407, 0.1158, 0.9837], ["O", 0.4058, 0.179, 0.6256], ["O", 0.0734, 0.3379, 0.6335], ["O", 0.1044, 0.372, 0.9057], ["O", 0.5304, 0.5304, 0.8941], ["O", 0.1316, 0.6069, 0.9735], ["O", 0.8099, 0.2761, 0.471], ["Ga", 0.6894, 0.499, 0.9037], ["O", 0.4259, 0.6439, 0.6186], ["Hf", 0.042, 0.2636, 0.578], ["Hf", 0.2654, 0.368, 0.753], ["O", 0.6202, 0.969, 0.736], ["Hf", 0.7454, 0.0233, 0.6888], ["O", 0.4736, 0.9401, 0.4592], ["O", 0.6036, 0.808, 0.5855], ["O", 0.5219, 0.4996, 0.4759], ["O", 0.7773, 0.4293, 0.7605], ["O", 0.3115, 0.7567, 0.6859], ["Hf", 0.4163, 0.7872, 0.5873], ["O", 0.8756, 0.8618, 0.4413], ["O", 0.5144, 0.6887, 0.9617], ["O", 0.0687, 0.7997, 0.8609], ["Ga", 0.4005, 0.4163, 0.5006], ["O", 0.9872, 0.1001, 0.5816], ["O", 0.1049, 0.8613, 0.7136], ["O", 0.7624, 0.9803, 0.6087], ["O", 0.2813, 0.5146, 0.5145], ["O", 0.6002, 0.9064, 0.6605], ["O", 0.084, 0.2015, 0.9716], ["O", 0.5351, 0.2008, 0.7592], ["O", 0.3144, 0.4643, 0.8736], ["Hf", 0.178, 0.8667, 0.9046], ["Hf", 0.2075, 0.7179, 0.7372], ["Hf", 0.6779, 0.5619, 0.6965], ["O", 0.2831, 0.1779, 0.9035], ["O", 0.2854, 0.2033, 0.7784], ["Hf", 0.002, 0.9457, 0.8261], ["O", 0.6473, 0.9429, 0.8155], ["O", 0.6569, 0.7342, 0.4598], ["O", 0.1307, 0.6349, 0.446], ["O", 0.9062, 0.3187, 0.837], ["O", 0.2951, 0.9335, 0.8643], ["O", 0.7263, 0.623, 0.6452], ["O", 0.5944, 0.4496, 0.8212], ["Ga", 0.591, 0.8457, 0.4925], ["Hf", 0.373, 0.1623, 0.5642], ["Ga", 0.4421, 0.5196, 0.8329], ["O", 0.2441, 0.7482, 0.5638], ["Hf", 0.2734, 0.109, 0.8324], ["Ga", 0.933, 0.3372, 0.5003], ["O", 0.5221, 0.0497, 0.5781]]}, "structure_after_r2scan": {"lattice_angstrom": [[11.229, 0.0, 0.0], [0.0, 11.229, 0.0], [0.0, 0.0, 33.166]], "sites_fractional": [["Ge", 0.977, 0.9675, 0.4268], ["Ge", 0.2653, 0.2627, 0.4153], ["Ge", 0.0194, 0.5165, 0.425], ["Ge", 0.2231, 0.7411, 0.4218], ["Ge", 0.5225, 0.0257, 0.4181], ["Ge", 0.7336, 0.23, 0.4256], ["Ge", 0.4834, 0.4746, 0.426], ["Ge", 0.7517, 0.7739, 0.4211], ["Ge", 0.3776, 0.126, 0.3757], ["Ge", 0.3756, 0.6243, 0.3847], ["Ge", 0.8739, 0.1187, 0.3842], ["Ge", 0.8664, 0.6216, 0.3845], ["Si", 0.1262, 0.3841, 0.3798], ["Si", 0.118, 0.8785, 0.38], ["Si", 0.6286, 0.3734, 0.3832], ["Si", 0.631, 0.887, 0.3767], ["Si", 0.2472, 0.9973, 0.3385], ["Si", 0.2519, 0.5032, 0.339], ["Si", 0.7549, 0.0046, 0.3371], ["Si", 0.7478, 0.4976, 0.3402], ["Ge", 0.9997, 0.2503, 0.3407], ["Ge", 0.9961, 0.7465, 0.3396], ["Ge", 0.5073, 0.2549, 0.3375], ["Ge", 0.5013, 0.7528, 0.3401], ["Ge", 0.1264, 0.1236, 0.2963], ["Ge", 0.3736, 0.3764, 0.2963], ["Ge", 0.1264, 0.6236, 0.2963], ["Ge", 0.3736, 0.8764, 0.2963], ["Ge", 0.6264, 0.1236, 0.2963], ["Ge", 0.8736, 0.3764, 0.2963], ["Ge", 0.6264, 0.6236, 0.2963], ["Ge", 0.8736, 0.8764, 0.2963], ["Ge", 0.0014, 0.9986, 0.253], ["Ge", 0.2486, 0.2514, 0.253], ["Ge", 0.0014, 0.4986, 0.253], ["Ge", 0.2486, 0.7514, 0.253], ["Ge", 0.5014, 0.9986, 0.253], ["Ge", 0.7486, 0.2514, 0.253], ["Ge", 0.5014, 0.4986, 0.253], ["Ge", 0.7486, 0.7514, 0.253], ["Ge", 0.3736, 0.1236, 0.2107], ["Ge", 0.3736, 0.6236, 0.2107], ["Ge", 0.8736, 0.1236, 0.2107], ["Ge", 0.8736, 0.6236, 0.2107], ["Si", 0.1264, 0.3764, 0.2107], ["Si", 0.1264, 0.8764, 0.2107], ["Si", 0.6264, 0.3764, 0.2107], ["Si", 0.6264, 0.8764, 0.2107], ["Si", 0.2486, 0.9986, 0.1693], ["Si", 0.2486, 0.4986, 0.1693], ["Si", 0.7486, 0.9986, 0.1693], ["Si", 0.7486, 0.4986, 0.1693], ["Ge", 0.0014, 0.2514, 0.1693], ["Ge", 0.0014, 0.7514, 0.1693], ["Ge", 0.5014, 0.2514, 0.1693], ["Ge", 0.5014, 0.7514, 0.1693], ["Ge", 0.1264, 0.1236, 0.127], ["Ge", 0.3736, 0.3764, 0.127], ["Ge", 0.1264, 0.6236, 0.127], ["Ge", 0.3736, 0.8764, 0.127], ["Ge", 0.6264, 0.1236, 0.127], ["Ge", 0.8736, 0.3764, 0.127], ["Ge", 0.6264, 0.6236, 0.127], ["Ge", 0.8736, 0.8764, 0.127], ["Ge", 0.003, 0.9951, 0.0828], ["Ge", 0.251, 0.2498, 0.0815], ["Ge", 0.9968, 0.5079, 0.0834], ["Ge", 0.2477, 0.7503, 0.083], ["Ge", 0.4911, 0.0041, 0.0821], ["Ge", 0.7465, 0.253, 0.0863], ["Ge", 0.5003, 0.498, 0.0817], ["Ge", 0.7486, 0.7501, 0.0816], ["Ge", 0.3632, 0.1208, 0.0325], ["Ge", 0.3666, 0.6209, 0.0389], ["Ge", 0.8663, 0.1216, 0.0461], ["Ge", 0.8694, 0.6224, 0.035], ["Si", 0.1239, 0.3832, 0.0441], ["Si", 0.128, 0.8726, 0.038], ["Si", 0.6317, 0.373, 0.041], ["Si", 0.6196, 0.8786, 0.0427], ["Si", 0.2576, 0.9666, 0.991], ["Si", 0.2225, 0.5119, 0.9985], ["Si", 0.7288, 0.0168, 0.0053], ["Si", 0.7746, 0.4633, 0.9975], ["Ge", 0.9813, 0.2651, 0.0092], ["Ge", 0.0196, 0.7359, 0.9917], ["Ge", 0.5308, 0.2279, 0.9985], ["Ge", 0.4786, 0.7706, 0.0006], ["O", 0.3619, 0.9982, 0.7913], ["Ga", 0.3678, 0.1015, 0.7451], ["Hf", 0.0438, 0.3673, 0.8456], ["O", 0.368, 0.876, 0.9835], ["Ga", 0.3383, 0.9122, 0.4959], ["Hf", 0.1652, 0.5212, 0.9121], ["Hf", 0.7149, 0.7774, 0.6296], ["O", 0.9937, 0.4622, 0.4729], ["O", 0.5104, 0.8171, 0.8736], ["O", 0.932, 0.4207, 0.7101], ["O", 0.8767, 0.3665, 0.9856], ["O", 0.2523, 0.6941, 0.9097], ["Hf", 0.5419, 0.2686, 0.7028], ["O", 0.4397, 0.815, 0.5254], ["O", 0.2683, 0.0392, 0.5223], ["O", 0.3636, 0.3656, 0.4424], ["Ga", 0.135, 0.1102, 0.4919], ["Hf", 0.169, 0.6494, 0.5118], ["Hf", 0.1014, 0.1679, 0.9165], ["O", 0.1234, 0.2021, 0.8515], ["O", 0.8404, 0.9496, 0.7581], ["Hf", 0.895, 0.795, 0.7322], ["Hf", 0.3999, 0.8302, 0.815], ["Hf", 0.0499, 0.7165, 0.5968], ["O", 0.3629, 0.2352, 0.7031], ["O", 0.8939, 0.1389, 0.9134], ["Ga", 0.8093, 0.3127, 0.7193], ["Ga", 0.6359, 0.9534, 0.5687], ["Hf", 0.0807, 0.4536, 0.6725], ["O", 0.8117, 0.9447, 0.9736], ["O", 0.4882, 0.7807, 0.7682], ["O", 0.2237, 0.153, 0.449], ["O", 0.0328, 0.5475, 0.8717], ["O", 0.884, 0.0638, 0.6688], ["O", 0.7345, 0.1686, 0.7266], ["O", 0.6814, 0.935, 0.5183], ["Hf", 0.6982, 0.0561, 0.7807], ["O", 0.2777, 0.4527, 0.9572], ["O", 0.06, 0.2357, 0.5141], ["O", 0.1911, 0.9794, 0.9471], ["O", 0.7783, 0.6381, 0.73], ["O", 0.8286, 0.0566, 0.8288], ["Hf", 0.435, 0.6769, 0.9016], ["Hf", 0.8715, 0.9574, 0.9184], ["O", 0.0883, 0.8771, 0.6255], ["O", 0.4093, 0.2853, 0.5317], ["O", 0.204, 0.2229, 0.5856], ["O", 0.401, 0.6524, 0.8395], ["O", 0.8942, 0.7627, 0.797], ["Hf", 0.4846, 0.8404, 0.7137], ["O", 0.6145, 0.1337, 0.4416], ["O", 0.3608, 0.9787, 0.7063], ["O", 0.0015, 0.803, 0.9423], ["Hf", 0.2332, 0.2414, 0.6521], ["Hf", 0.3628, 0.5672, 0.6745], ["Ga", 0.8905, 0.5283, 0.7528], ["O", 0.4879, 0.4474, 0.6939], ["O", 0.0394, 0.9922, 0.4743], ["O", 0.6911, 0.3701, 0.6856], ["O", 0.1108, 0.401, 0.792], ["O", 0.9038, 0.3599, 0.5526], ["O", 0.0848, 0.989, 0.7973], ["O", 0.7173, 0.5207, 0.958], ["O", 0.0706, 0.6083, 0.6416], ["Hf", 0.7442, 0.4155, 0.8254], ["Ga", 0.6507, 0.8983, 0.8657], ["Hf", 0.9026, 0.6611, 0.8494], ["O", 0.3773, 0.3955, 0.787], ["Hf", 0.2045, 0.9173, 0.6713], ["O", 0.5237, 0.6717, 0.6936], ["O", 0.811, 0.8323, 0.8728], ["O", 0.0342, 0.9921, 0.8873], ["O", 0.2489, 0.7627, 0.7877], ["Ga", 0.4703, 0.0278, 0.637], ["O", 0.1432, 0.3081, 0.704], ["O", 0.3449, 0.9048, 0.6271], ["O", 0.4319, 0.2456, 0.8559], ["O", 0.228, 0.5333, 0.7212], ["O", 0.8952, 0.5234, 0.809], ["O", 0.5793, 0.1324, 0.6658], ["O", 0.2429, 0.7943, 0.4738], ["Hf", 0.9271, 0.9756, 0.6211], ["O", 0.5055, 0.2894, 0.9508], ["O", 0.8825, 0.7884, 0.604], ["O", 0.7544, 0.562, 0.8681], ["O", 0.6942, 0.3371, 0.8861], ["O", 0.262, 0.4324, 0.6512], ["O", 0.7034, 0.0211, 0.8985], ["O", 0.7957, 0.8414, 0.6825], ["Hf", 0.389, 0.3201, 0.9072], ["O", 0.0082, 0.6406, 0.7396], ["Ga", 0.5099, 0.2804, 0.8091], ["O", 0.6714, 0.2195, 0.8166], ["O", 0.1648, 0.0819, 0.6653], ["O", 0.0268, 0.6386, 0.544], ["Hf", 0.7668, 0.1786, 0.8731], ["O", 0.6389, 0.1138, 0.9857], ["O", 0.3806, 0.1664, 0.6257], ["O", 0.0512, 0.3298, 0.6323], ["O", 0.082, 0.3549, 0.9082], ["O", 0.5013, 0.5095, 0.9018], ["O", 0.119, 0.6008, 0.9756], ["O", 0.8032, 0.2777, 0.4692], ["Ga", 0.6628, 0.4828, 0.9088], ["O", 0.3907, 0.6385, 0.6205], ["Hf", 0.0231, 0.2562, 0.5765], ["Hf", 0.2311, 0.3538, 0.7537], ["O", 0.613, 0.9656, 0.7332], ["Hf", 0.7168, 0.0191, 0.6842], ["O", 0.4666, 0.9384, 0.4604], ["O", 0.5836, 0.7962, 0.5882], ["O", 0.5103, 0.4996, 0.4772], ["O", 0.761, 0.4053, 0.7634], ["O", 0.3011, 0.7496, 0.6958], ["Hf", 0.3947, 0.778, 0.5871], ["O", 0.8709, 0.8583, 0.4415], ["O", 0.5153, 0.7151, 0.953], ["O", 0.0364, 0.7858, 0.8575], ["Ga", 0.3875, 0.4139, 0.5006], ["O", 0.9636, 0.0948, 0.5822], ["O", 0.0774, 0.8436, 0.7132], ["O", 0.7419, 0.9727, 0.6123], ["O", 0.268, 0.5129, 0.5148], ["O", 0.5757, 0.9002, 0.6601], ["O", 0.0603, 0.1832, 0.9735], ["O", 0.5137, 0.1891, 0.76], ["O", 0.2865, 0.4541, 0.8734], ["Hf", 0.152, 0.8532, 0.8991], ["Hf", 0.1777, 0.7054, 0.7394], ["Hf", 0.6557, 0.5506, 0.6946], ["O", 0.2726, 0.2017, 0.921], ["O", 0.246, 0.1826, 0.7735], ["Hf", 0.9445, 0.9221, 0.8214], ["O", 0.6032, 0.953, 0.8168], ["O", 0.6498, 0.7323, 0.4592], ["O", 0.1215, 0.6329, 0.4449], ["O", 0.8831, 0.302, 0.8427], ["O", 0.2648, 0.9248, 0.8591], ["O", 0.7129, 0.6087, 0.644], ["O", 0.5665, 0.4405, 0.8218], ["Ga", 0.58, 0.8388, 0.4927], ["Hf", 0.355, 0.1558, 0.5638], ["Ga", 0.4074, 0.4959, 0.8297], ["O", 0.224, 0.7445, 0.5629], ["Hf", 0.2161, 0.0695, 0.8217], ["Ga", 0.924, 0.3378, 0.4992], ["O", 0.4976, 0.0356, 0.5793]]}, "definitions": "The barrier for holes is the channel's valence edge less the insulator's, and that for electrons is the insulator's conduction edge less the channel's. By our own rule, the glass's valence edge passes over one filled level for every 20 anions, which in oxides usually puts it 0.2 to 0.7 eV under the highest, and with nitrogen can put it further. Its conduction edge passes over up to as many empty levels that are spread over fewer than ten atoms.", "run_times": ["r²SCAN and HSE06 on the channel's crystal in our DFT code (8 atoms): 227 s on 16 vCPUs (AMD EPYC).", "melt, quench and vibrations of the glass with PET-MAD, 6 runs (114 atoms): 1,248 to 3,515 s each on 4 vCPUs (AMD EPYC, Intel Xeon).", "r²SCAN relaxation of the glass in our DFT code, 6 runs (114 atoms): 141 to 385 s each on 16 vCPUs (AMD EPYC).", "levels of the glass in our DFT code, once with HSE06 and twice with dielectric-dependent PBE0, 6 runs (114 atoms): 635 to 1,113 s each on 16 vCPUs (AMD EPYC, Intel Xeon).", "melt and quench of the insulator on the channel with PET-MAD, 10 runs (235 atoms): 595 to 1,484 s each on 16 vCPUs (AMD EPYC, Intel Xeon).", "r²SCAN relaxation of the stack in our DFT code, 10 runs (235 atoms): 213 to 1,477 s each on 16 vCPUs (AMD EPYC, Intel Xeon)."]}